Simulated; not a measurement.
{"formula": "Y5AgS8", "space_group": "I-4", "property": "relaxed structure and formation energy", "method": {"name": "r²SCAN", "program": "dft", "known_error": "On compounds other than oxides and halides in our tests, it missed measured formation enthalpies by 0.06 eV per atom and volumes by 1.6% on average. Its competing phases and elements may have used any of our builds. Put on one zero, their energies agreed within 0.13 meV per atom in nine of ten, but about one magnetic run in fifty ended in another state."}, "notes": ["A learned potential took the relaxation's first steps, and DFT finished it. No distortion of lower symmetry was looked for, except any that an order of spins or orbitals brings, so the crystal may be unstable against one.", "The hull is built from a list of measured and predicted phases of these elements, in the same method. Most of those were relaxed by a learned potential and then loosely by DFT, which in a few left the potential's cell as it was.", "In our tests the cohesive energies of 22 transition metals missed by 0.4 eV per atom on average, and a compound carries its elements' errors in proportion.", "A label such as Y1 counts that element's sites, in the structure's order.", "The formation energy is relative to fcc Ag, hcp Y (ferromagnetic in r²SCAN, unlike the real metal; the moments lower that metal by about 40 meV per Y atom) and orthorhombic S₈.", "Our list of phases has no other structure of this formula, so none was compared.", "r²SCAN puts Cu's and Ag's filled d levels too high, so such a compound's gap is typically 0.6 to 1.1 eV too narrow, and can close."], "values": {"formation_energy_eV_per_atom": -2.118, "energy_above_hull_meV_per_atom": 49, "cohesive_energy_eV_per_atom": 5.48, "band_gap_eV": 1.98, "gap_is_direct": false, "least_direct_gap_eV": 2.31, "density_g_per_cm3": 4.61, "volume_Å3_per_atom": 20.79, "magnetic_order": "none", "dimensions_of_bonding": 3, "is_polar": false, "nearest_neighbours_Å": {"Y–S": 2.72, "Ag–S": 2.75}, "neighbours": {"Ag": "8 S (4 at 2.75 and 4 at 3.16 Å)", "Y1": "8 S (4 at 2.73 and 4 at 3.01 Å)", "Y2": "8 S at 2.72 to 3.14 Å", "S1": "5 Y at 2.73 to 3.13 Å and 1 Ag at 2.75 Å", "S2": "5 Y at 2.72 to 3.14 Å and 1 Ag at 3.16 Å"}, "shortest_distances_of_other_pairs_Å": {"Y–Y": 3.82, "Ag–Y": 3.82}, "lowest_mixture_of_other_formulas": [{"formula": "Y2S3", "space_group": "Ia-3", "share_of_atoms": 0.714, "formation_energy_eV_per_atom": -2.408, "structure_is_by_analogy": true}, {"formula": "YAgS2", "space_group": "Pnma", "share_of_atoms": 0.286, "formation_energy_eV_per_atom": -1.566, "structure_is_by_analogy": true}], "energy_above_that_mixture_meV_per_atom": 49}, "structure": {"cell": {"a": 8.346, "c": 8.357}, "sites": [["Ag", "2a", 0, 0, 0], ["Y", "2c", 0, 0.5, 0.25], ["Y", "8g", 0.1378, 0.2531, 0.6317], ["S", "8g", 0.0675, 0.3185, 0.9465], ["S", "8g", 0.0715, 0.1884, 0.3199]], "relaxed_in": "r²SCAN", "before_relaxation": {"source": "a calculated one from the Alexandria database", "space_group": "I-4", "cell": {"a": 8.356, "c": 8.374}, "sites": [["Ag", "2a", 0, 0, 0], ["Y", "2c", 0, 0.5, 0.25], ["Y", "8g", 0.1368, 0.2528, 0.6322], ["S", "8g", 0.0681, 0.3199, 0.948], ["S", "8g", 0.0728, 0.1874, 0.3194]]}}, "notes_on_the_results": {"notes": ["Through its 8 S, Ag shares faces with 8 Y, edges with 4 Y, and corners with 8 Y. Through its 8 S, Y1 shares faces with 8 Y, edges with 4 Ag, and corners with 8 Y. Through its 8 S, Y2 shares faces with 2 Ag and 6 Y, edges with 4 Y, and corners with 2 Ag and 6 Y.", "The Y₂S₃ in the mixture lies 9 meV per atom below a measured form, which is in space group P2_1/m (COD 4030479).", "No moments survive from a start with parallel spins.", "The band gap is indirect, from the zone-boundary point k = (0.5, 0.5, 0) to Γ. The least direct gap lies at a point near k = (0.31, 0.28, 0). Here k is in the reciprocal axes of the conventional cell."]}, "run_times": {"relaxation_and_ground_state": ["The learned potential PET-MAD, first guess at the structure, which DFT may not use (14 atoms): 14 s on 4 vCPUs (Intel Xeon).", "r²SCAN single point, 2 runs (14 atoms): 11 s (32 k-points, spin-polarised) and 14 s (5×5×5 k-mesh) on 4 vCPUs (AMD EPYC).", "r²SCAN relaxation (14 atoms, 32 k-points, 5 steps): 19 s on 4 vCPUs (AMD EPYC).", "r²SCAN single point with band energies, 2 runs (14 atoms, 32 k-points): 15 s (bands at 18 k-points) and 18 s (bands at 45 k-points) on 4 vCPUs (AMD EPYC).", "Together these used 6.1 vCPU-minutes."]}}